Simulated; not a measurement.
{"formula": "Nb3MnGa2C2", "space_group": "P3m1", "property": "optical response and colour of a metal", "method": {"name": "r²SCAN", "program": "dft", "known_error": "In our tests on 21 metals, its reflectance near 633 nm missed the measured one by 4 percentage points in the median, but by 19 to 28 in copper, TiN and AuAl₂, and in an earlier test by 38 in VN."}, "notes": ["The spectrum is that of independent particles, without local fields or spin–orbit coupling. The free electrons' damping isn't calculated, but taken as 0.1 eV. The transitions between bands are smeared by 0.1 eV, and their lifetimes, which would smooth peaks and dips, are left out.", "A reflectance is a flat surface's at normal incidence, and the colour is that of its mirror reflection in daylight. They and ε are means over polarisations. The film is free-standing and has that mean ε, and the sunlight is AM1.5G. The sphere is far smaller than the wavelength, and a value for a range is a mean over photon energy.", "These are the figures of the magnetic order that is given, and can change much with that order. The plasma energy and colour can be far off if the moments are false.", "The lowest plasmon is taken as the first energy at which ε₁ rises through zero with an ε₂ under 2, or under 5 if that zero is sharp. The strongest peak of energy loss can lie far higher. Over 8 eV ε₁ often grazes zero, so the plasmon can be many eV wide, and another zero could have counted. Its energy hasn't been tested against measurement.", "The remaining notes are on the crystal's structure and ground state.", "r²SCAN can give a metal moments that are too large, or that the real one lacks, and can choose the wrong order."], "caution": "The crystal's structure or ground state is in some doubt; see the notes after the results.", "structure": {"cell": {"a": 3.113, "c": 13.231}, "sites": [["Nb", "1a", 0, 0, 0], ["Nb", "1a", 0, 0, 0.3306], ["Nb", "1b", "1/3", "2/3", 0.5173], ["Mn", "1b", "1/3", "2/3", 0.8308], ["Ga", "1a", 0, 0, 0.6809], ["Ga", "1b", "1/3", "2/3", 0.1657], ["C", "1c", "2/3", "1/3", 0.4239], ["C", "1c", "2/3", "1/3", 0.9098]], "relaxed_in": "r²SCAN", "starting_structure": "a calculated one from the Open Quantum Materials Database"}, "values": {"unscreened_plasma_energy_of_free_electrons_eV": 3.35, "least_unscreened_plasma_energy_over_polarisations_eV": 2.02, "polarisation_of_plasmon_and_onset": "across c", "lowest_plasmon_eV": 19.7, "interband_onset_eV": null, "reflectance_percent": {"450 nm": 49, "550 nm": 49, "633 nm": 50, "650 nm": 50}, "permittivity_at_633_nm": {"ε1": 6.6, "ε2": 21}, "interband_ε2": {"0.5 eV": 39, "0.75 eV": 44, "1 eV": 30, "1.25 eV": 28, "1.5 eV": 23, "2 eV": 20, "3 eV": 19, "5 eV": 14}, "colour_CIELAB": {"L*": 76, "a*": 1, "b*": 0, "C*": 1}, "sunlight_absorbed_by_an_opaque_piece_percent": 46, "daylight_through_a_10_nm_film_percent": 23, "width_of_hyperbolic_range_eV": 0.0, "absorption_of_a_small_sphere_in_water_um2_per_um3": {"400 to 700 nm": 11, "700 to 1350 nm": 4.9}, "mean_interband_ε2_from_800_to_2500_nm": 34}, "ground_state": {"method": "r²SCAN", "program": "dft", "energy_above_hull_meV_per_atom": 72, "magnetic_order": "ferromagnetic", "kind_of_order_is_decided_in_this_method": false}, "notes_on_the_results": {"notes": ["The free electrons' plasma energy is 3.35 eV (3.9 across c and 2.0 along c). The plasmon is given for light polarised across c, where the crystal conducts best. That polarisation's ε₁ first rises through zero at 0.91 eV, but with an ε₂ of 34 that is too damped to count as a plasmon. The lowest zero that is sharp, or has little loss, is the plasmon at 19.70 eV.", "Up to 8 eV, the mean ε₂ of the transitions between bands has a local peak of 49 at 0.6 eV. For light polarised across c, the ε₂ of the transitions between bands is already over 1 at 0.3 eV, the lowest energy that is looked at, so no onset is given. A clear window, in which it stays under 1 just above the plasmon, is looked for only where the plasmon lies under 5 eV.", "At 633 nm, depending on the polarisation, it reflects 52% across c and 48% along c, a contrast of 4 points.", "The absorption of a small sphere of it in water has no strong, clear peak between 0.5 and 5 eV, but rises to 36 μm² per μm³ by 5 eV. The sphere's plasmon needs ε₁ near −3.5 and a small ε₂.", "From 4.95 eV to 5.67 eV, ε₁ is negative for one polarisation and positive for another, and that is the widest of several such stretches. But to count as hyperbolic it has to be larger in size than ε₂ in both, and no such range is 0.05 eV wide. Within that stretch it comes nearest at 5.15 eV, where ε is −1.1 + 13i across c and 1.1 + 13i along c.", "The remaining notes are on the crystal's structure and ground state.", "The magnetic order is undecided, since the lowest states are too close to rank with confidence."]}, "run_times": {"this_property": ["r²SCAN single point with independent-particle optics (8 atoms, 972 k-points, 102 bands, k·p interpolation between the k-points, spin-polarised): 60 s on 16 vCPUs (AMD EPYC)."]}}